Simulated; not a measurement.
{"formula": "In4SbSe3", "space_group": "I4/mmm", "property": "relaxed structure and formation energy", "method": {"name": "r²SCAN+rVV10", "program": "dft", "known_error": "On compounds with a large volume per atom in our tests, it missed measured formation enthalpies by 0.06 eV per atom and volumes by 1.7% on average. Its competing phases and elements may have used any of our builds. Put on one zero, their energies agreed within 0.13 meV per atom in nine of ten, but about one magnetic run in fifty ended in another state."}, "notes": ["A learned potential took the relaxation's first steps, and DFT finished it. No distortion of lower symmetry was looked for, except any that an order of spins or orbitals brings, so the crystal may be unstable against one.", "The values with spin–orbit coupling rest on a further run, with no atom moved. All the others leave it out.", "The hull is built from a list of measured and predicted phases of these elements, in the same method. Most of those were relaxed by a learned potential and then loosely by DFT, which in a few left the potential's cell as it was.", "The states at the Fermi level are averaged over about 0.1 eV.", "A label such as In1 counts that element's sites, in the structure's order.", "The formation energy is relative to fcc In, rhombohedral Sb and trigonal Se.", "Our list of phases has no other structure of this formula, so none was compared."], "values": {"formation_energy_eV_per_atom": -0.477, "energy_above_hull_meV_per_atom": 63, "cohesive_energy_eV_per_atom": 3.16, "band_gap_eV": 0.0, "states_at_fermi_level_per_eV_per_atom": 0.34, "unenhanced_sommerfeld_coefficient_mJ_per_K2_per_mol_of_atoms": 0.8, "density_g_per_cm3": 6.69, "volume_Å3_per_atom": 25.39, "magnetic_order": "none", "formation_energy_with_spin_orbit_eV_per_atom": -0.475, "band_gap_with_spin_orbit_eV": 0.0, "states_at_fermi_level_with_spin_orbit_per_eV_per_atom": 0.34, "dimensions_of_bonding": 3, "is_polar": false, "nearest_neighbours_Å": {"In–Se": 2.86, "In–Sb": 2.95}, "neighbours": {"In1": "4 Se (2 at 2.92 and 2 at 2.95 Å) and 2 Sb at 2.95 Å", "In2": "5 Se (1 at 2.86 and 4 at 2.95 Å) and 1 Sb at 2.97 Å", "Sb": "6 In (4 at 2.95 and 2 at 2.97 Å) [octahedron]", "Se1": "6 In (2 at 2.86 and 4 at 2.95 Å)", "Se2": "6 In (2 at 2.92 and 4 at 2.95 Å)"}, "lowest_mixture_of_other_formulas": [{"formula": "InSe", "space_group": "R3m", "share_of_atoms": 0.75, "formation_energy_eV_per_atom": -0.654, "structure_is_from": "the Materials Project"}, {"formula": "InSb", "space_group": "F-43m", "share_of_atoms": 0.25, "formation_energy_eV_per_atom": -0.201, "structure_is_from": "the Materials Project"}], "energy_above_that_mixture_meV_per_atom": 63}, "structure": {"cell": {"a": 5.901, "c": 11.669}, "sites": [["In", "4c", 0, 0.5, 0], ["In", "4e", 0, 0, 0.2545], ["Sb", "2a", 0, 0, 0], ["Se", "2b", 0, 0, 0.5], ["Se", "4d", 0, 0.5, 0.25]], "relaxed_in": "r²SCAN+rVV10", "before_relaxation": {"source": "a calculated one from the Alexandria database", "space_group": "I4/mmm", "cell": {"a": 5.99, "c": 11.824}, "sites": [["In", "4c", 0, 0.5, 0], ["In", "4e", 0, 0, 0.2548], ["Sb", "2a", 0, 0, 0], ["Se", "2b", 0, 0, 0.5], ["Se", "4d", 0, 0.5, 0.25]]}}, "notes_on_the_results": {"notes": ["Through its 4 Se, In1 shares edges with 4 In, and corners with 12 In (In–Se–In 90 to 180°). Through its 5 Se, In2 shares edges with 8 In, and corners with 9 In (In–Se–In 91 to 180°). That count leaves out Sb.", "No moments survive from a start with parallel spins."]}, "run_times": {"relaxation_and_ground_state": ["The learned potential PET-MAD, first guess at the structure, which DFT may not use (8 atoms): 13 s on 4 vCPUs (AMD EPYC).", "r²SCAN+rVV10 single point, 4 runs (8 atoms): from 5 s (147 k-points, light settings) to 17 s (75 k-points, spin-polarised) on 4 vCPUs (Intel Xeon), summing to 39 s.", "r²SCAN+rVV10 relaxation (8 atoms, 200 k-points, 5 steps): 11 s on 4 vCPUs (AMD EPYC 9R45).", "r²SCAN+rVV10 single point with band energies (8 atoms, 245 k-points, bands at 105 k-points): 28 s on 4 vCPUs (Intel Xeon Platinum 8375C).", "r²SCAN+rVV10 single point with density of states (8 atoms, 5×5×5 k-mesh, 10×10×10 k-mesh for the density of states): 12 s on 4 vCPUs (Intel Xeon 6975P-C).", "r²SCAN+rVV10+SOC single point with density of states (8 atoms, 5×5×5 k-mesh, 10×10×10 k-mesh for the density of states): 25 s on 16 vCPUs (AMD EPYC).", "Together these used 14 vCPU-minutes."]}}